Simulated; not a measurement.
{"formula": "LiGdRhSb", "space_group": "F-43m", "property": "refractive index and optical absorption", "method": {"name": "r²SCAN by independent particles, moved to HSE06's gap, without excitons, local fields, phonons or spin–orbit coupling", "program": "dft", "known_error": "We have no test on magnets, and in our tests on 54 other crystals with direct gaps over 1.2 eV, it missed the refractive index measured below the gap by 3% on average."}, "notes": ["In a magnet one shift for all transitions is crude, and those within an ion's own shell, which colour many such crystals, are missing. Its magnetic order, with its orbitals, has less symmetry than the given structure, and so adds to any difference between polarisations. Domains, or warmth, would average that part out. r²SCAN misplaces the f levels of Gd, so the transitions from or to them are unreliable.", "The onsets share the error of HSE06's gap. In our tests on 13 compounds of Ru, Rh or Os without moments, to which it gave under 2.3 eV, HSE06's gap was always wider than the measured one, by 0.35 eV on average.", "The remaining notes are on the crystal's structure and ground state.", "r²SCAN can choose the wrong magnetic order, or give one to a crystal that really has none."], "caution": "Some of these results are doubtful; see the notes after them.", "structure": {"cell": {"a": 6.657}, "sites": [["Li", "4a", 0, 0, 0], ["Gd", "4c", 0.25, 0.25, 0.25], ["Rh", "4b", 0.5, 0.5, 0.5], ["Sb", "4d", 0.75, 0.75, 0.75]], "relaxed_in": "r²SCAN", "starting_structure": "a calculated one from the Alexandria database"}, "values": {"refractive_index_at_long_wavelengths": 4.15, "electronic_permittivity": 17.2, "refractive_index_at_589_nm": 4.32, "abbe_number": null, "onset_of_direct_absorption_at_1_per_μm_eV": 1.31, "onset_above_band_gap_eV": 0.28, "onset_of_direct_absorption_at_10_per_μm_eV": 1.35, "direct_absorption_at_589_nm_per_μm": 33, "efficiency_of_an_ideal_solar_cell_0.5_μm_thick_by_direct_absorption_percent": 24.1}, "ground_state": {"method": "r²SCAN", "program": "dft", "energy_above_hull_meV_per_atom": 46, "magnetic_order": "antiferromagnetic"}, "notes_on_the_results": {"notes": ["Every transition is moved up by 0.22 eV, which makes the least direct gap 1.31 eV, as in HSE06. The band gap in HSE06 is 1.03 eV, and without phonons nothing is absorbed between the two.", "The transition across r²SCAN's least direct gap is allowed: its Kane energy 2|p|²/m is 1.58 eV, as a mean over polarisations.", "Up to 8 eV, the mean ε₂, smoothed by 0.1 eV, has peaks of 20 at 2.6 eV and 19 at 4.2 eV.", "Light of 589 nm lies above the direct gap, so the index there is the real part of a complex one, which we haven't tested and which can change fast with the wavelength. The mean index rises by 0.0675 from 656 to 486 nm, for an Abbe number of 49.2, which doesn't count, since the crystal absorbs at or near those wavelengths.", "Sunlight (AM1.5G) offers 46.4 mA/cm² above the band gap of 1.03 eV, of which a film 500 nm thick on a mirror, with no reflection at its front, absorbs 35.5 by direct transitions. With only the radiative loss of a perfect absorber with that gap, a film's efficiency would be 24.1%.", "The order of its spins splits polarisations that the given structure makes alike, so the spread of the onsets is unsure, and the birefringence may owe something to that order.", "The remaining notes are on the crystal's structure and ground state.", "Without spin–orbit coupling, a narrow gap in r²SCAN of a compound of Sb, Te, Hg or Tl can be too wide as well as too narrow."]}, "run_times": {"this_property": ["HSE06 single point with band energies (8 atoms, 49 k-points, bands at 8 k-points, spin-polarised): 48 s on 16 vCPUs (Intel Xeon).", "PBEsol+U single point (8 atoms, 25 k-points, spin-polarised): 8 s on 4 vCPUs (Intel Xeon).", "HSE06 single point (8 atoms, 49 k-points, spin-polarised): 18 s on 16 vCPUs (Intel Xeon).", "r²SCAN single point with independent-particle optics (8 atoms, 256 k-points, 117 bands, k·p interpolation between the k-points, spin-polarised): 2.3 min on 4 vCPUs (Intel Xeon).", "r²SCAN single point with independent-particle optics (8 atoms, 256 k-points, 1 k-point for the optics, 46 empty bands, spin-polarised): 1.7 min on 4 vCPUs (Intel Xeon).", "Together these used 34 vCPU-minutes."]}}